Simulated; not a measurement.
{"formula": "Pd(IO3)2", "space_group": "Pbca", "property": "the gap in a hybrid made for molecules, with unscreened exchange at long range", "method": {"name": "a long-range corrected hybrid, starting from the crystal as relaxed in r²SCAN+rVV10", "program": "dft", "settings": {"hybrid": "LC-wPBE"}, "run_in": "LC-ωPBE", "as_run": ["The DFT code calculated the crystal as relaxed in r²SCAN+rVV10, with no atom moved, in LC-ωPBE, which has no exact exchange at short range and 100% at long range, on PBE."], "in_general": "CAM-B3LYP (Yanai et al., 2004) and LC-ωPBE (Vydrov and Scuseria, 2006) lack a crystal's screening. Spin–orbit coupling and zero-point motion are left out. Allowing for those, in our tests CAM-B3LYP's gaps were 1 to 3 eV too wide in semiconductors and main-group oxides, and LC-ωPBE's 4 to 5, reaching 5 and 7 with partly filled d shells. CAM-B3LYP was within about 1 eV in alkali halides and alkaline-earth fluorides. The DFT code gives the levels and the moments. Our own scripts find the band edges, taking levels between the k-mesh's points from a like hybrid of shorter range."}, "notes": ["The DFT code calculated the crystal as relaxed in r²SCAN+rVV10, with no atom moved, in LC-ωPBE, which has no exact exchange at short range and 100% at long range, on PBE."], "values": {"band_gap_by_LC-ωPBE_in_eV": 8.52}, "structure": {"cell": {"a": 5.858, "b": 5.947, "c": 14.876}, "sites": [["Pd", "4a", 0, 0, 0], ["I", "8c", 0.0355, 0.076, 0.3482], ["O", "8c", 0.1178, 0.6764, 0.6054], ["O", "8c", 0.1849, -0.0138, 0.4495], ["O", "8c", 0.2429, 0.7216, 0.2853]], "relaxed_in": "r²SCAN+rVV10", "starting_structure": "a measured one from the Crystallography Open Database"}, "notes_on_the_results": {"notes": ["Band gap (LC-ωPBE): 8.52 eV, indirect, from the zone-boundary point k = (0.5, 0.5, 0.5) to a point near k = (0, 0.25, 0). The least direct gap is 8.64 eV, at a point near k = (0, 0.19, 0). r²SCAN+rVV10's own gap is 1.37 eV, and its least direct gap is 1.53 eV. Here k is in the reciprocal axes of the conventional cell."]}, "run_times": {"this_calculation": ["LC-ωPBE single point (36 atoms, 36 k-points): 5.1 min on 32 vCPUs (AMD EPYC).", "The DFT code, double-range-separated hybrid single point with band energies (36 atoms, 36 k-points, bands at 7 k-points): 9.7 min on 32 vCPUs (AMD EPYC).", "Together these used 7.9 vCPU-hours."]}}